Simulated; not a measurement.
{"film": "organosilicate glass (SiCOH) with one methyl group to three Si", "guest": "Rb", "charge": "+1", "method": "Plane-wave PAW DFT in our DFT code, at Γ, in fixed periodic cells with one added atom of the guest. Many starts were proposed by a learned potential, and r²SCAN found every structure here, with a cutoff of 330 eV, coarse grids and a held total spin. Energies are single points at those structures, with a free spin and the program's search for lower electronic states, in r²SCAN, r²SCAN+rVV10 and PBEsol at 570 eV, and in HSE06 and DD-PBE0 at 510 eV. (The cutoffs are smooth, and the program's warnings quote their upper ends, 10% higher.) Another method may prefer another site, spin or path than r²SCAN's. DD-PBE0 is PBE0 with 1/ε∞ of exact exchange, here 0.48. A full shell with a wide gap was tested for a magnetic state only in r²SCAN. There is no spin–orbit coupling, and no thermal or zero-point term. A cell's highest filled and lowest empty Kohn–Sham levels are given where they lie at the guest, shifted for its images, which can put them outside the gap.", "cells": "The film is modelled by 5 periodic cells, with no surface, which were chosen from 12 for a low energy and a wide gap. Each was built from chosen groups, with no dangling bond, by Wooten, Winer and Weaire's bond switching on our own rough springs, at a chosen 1.72 g/cm³, so its chemistry is assumed, and a deposited film has more defects. The learned potential PET-MAD-S 1.6 then relaxed each, with or without a brief anneal, and kept whichever of 60 or more local disturbances lowered it, and r²SCAN+rVV10 relaxed it to zero stress. This record uses 3 of them.", "check_against_measurements": "This film and charge haven't been checked. In the method's main check, which it missed, singly charged ions' barriers in SiO₂ and As₂Se₃ were about a quarter too low. Six looser comparisons were from 56% too low to 31% too high, and four disputed or doubtful measurements were missed by factors of 2 to 9.", "known_errors": "Cells' barriers scatter by a median 21% of their mean. A missed chain leaves a barrier too high, and a missed site too low. Searched twice as hard from another seed, 11 barriers under 2.8 eV moved by a mean of 7% (37% at worst). Higher ones are usually too high: 11 moved by a mean of 12% (39% at worst), mostly downwards. The RPA, at r²SCAN's structures, differed from 113 full shells' barriers by a mean of 4%, and VASP's r²SCAN from 14 barriers by 1%. In cells four times as large, 9 barriers at charge +1 moved by a mean of 1.4%, and 3 other saddles weren't found again. Real films have rarer and deeper traps, and other defects, than a few small cells do.", "film_alone": {"atoms_in_a_cell": {"Si": 30, "C": 10, "O": 55, "H": 30}, "density_g_per_cm3": 1.79, "r²SCAN_permittivity_at_Γ_as_a_median_of_three_cells": {"static": 3.27, "optical": 2.07}, "gap_at_Γ_eV": {"r²SCAN": 6.36, "r²SCAN+rVV10": 6.22, "PBEsol": 5.68, "HSE06": 7.25, "DD-PBE0": 10.12}}, "definitions": "A cell's barrier is the highest top on the lowest chain of hops found that takes the guest from its lowest site to a site at least 10 Å away, and counts from the lowest site. The search, in r²SCAN, pulled the guest from the low sites in many directions, ran elastic bands between some of them, converged the saddles that mattered, and relaxed to both sides of each. The other methods were run only at the first site and r²SCAN's one or two highest tops, so they can miss their own highest. It's that atom's own barrier, with no field and no other defect. The charge is the whole cell's, and the barrier has no correction for its images. The film's strain energy is that of its atoms as they stand, with the guest taken away, over the untouched film. Its lasting change compares the last site with the first, each emptied and relaxed. Two of the film's atoms count as bonded up to 0.33 Å over their covalent radii's sum, unless both are Si, Ge, B or P and they share two or more N, O or C neighbours. A bond is listed as broken or made only if their distance also changes by over 0.5 Å, and a metal's contacts with metals, Si or Ge aren't listed.", "this_charge's_mean_energy_over_the_stablest_at_mid-gap_eV": {"r²SCAN": 0.0, "HSE06": 0.0}, "mean_barrier_eV": {"r²SCAN": 0.54, "r²SCAN+rVV10": 0.54, "PBEsol": 0.49, "HSE06": 0.53, "DD-PBE0": 0.53}, "methods_spread_percent_of_r²SCAN's": 9, "methods_agree_on_the_cells'_order": true, "rates": {"about": "log₁₀ of the rate a second of such a move, from each method's mean barrier, with an assumed prefactor of 10¹³ a second, no field, and the film and the charge unchanged. An error of 0.2 eV is 1.5 powers of ten at 400 °C.", "100 °C": {"r²SCAN": 5.7, "r²SCAN+rVV10": 5.7, "PBEsol": 6.4, "HSE06": 5.8, "DD-PBE0": 5.8, "r²SCAN's_slowest_and_fastest_cells": [5.4, 6.4]}, "400 °C": {"r²SCAN": 9.0, "r²SCAN+rVV10": 9.0, "PBEsol": 9.3, "HSE06": 9.0, "DD-PBE0": 9.0, "r²SCAN's_slowest_and_fastest_cells": [8.8, 9.3]}}, "by_cell": {"cell 1": {"search": "111 pulls and 7 bands met 29 sites and 10 converged saddles, in 4,188 force calls, of which the last 3,643 gained little or nothing.", "barrier_eV": {"r²SCAN": 0.57, "r²SCAN+rVV10": 0.59, "PBEsol": 0.55, "HSE06": 0.53, "DD-PBE0": 0.56}, "r²SCAN": {"lowest_site": {"film's_bonds_changed": "none", "neighbours_Å": "O 2.88, O 2.97, O 3.00, O 3.05", "guest's_Bader_charge_e": 0.93, "cell's_moment_μB": 0, "film's_strain_energy_eV": 0.21, "atoms_within_3.6_Å_of_the_guest_xyz": "O 2.18 -0.43 -1.83; O -1.50 -2.49 0.62; O 0.97 2.81 0.39; O 0.51 -2.06 2.19; H -2.77 -0.47 -1.35; H -1.69 -1.60 -2.21; H -1.36 2.00 2.34; C -2.65 -1.49 -1.71; O 2.05 2.12 -1.87"}, "highest_top": {"distance_from_the_lowest_site_Å": 3.7, "film's_bonds_changed_since_then": "none", "neighbours_Å": "H 2.71, O 2.84, H 2.93, H 3.01", "guest's_Bader_charge_e": 0.94, "cell's_moment_μB": 0, "film's_strain_energy_eV": 0.24, "atoms_within_3.6_Å_of_the_guest_xyz": "H 1.34 1.81 1.51; O -2.80 0.01 -0.45; H 1.18 -2.35 -1.30; H -0.68 -0.66 -2.86; H 1.90 0.32 2.38; H -1.02 2.74 -1.22; C 1.97 1.41 2.31; C -1.69 -0.30 -3.06; H -1.32 3.22 0.47; Si -2.96 -0.84 -1.84; O -2.89 0.86 1.94"}, "hops": [{"top_eV": 0.11, "neighbours_at_the_top_Å": "O 2.86, O 2.96, O 3.00, O 3.02, H 3.03", "next_site_eV": 0.0, "neighbours_there_Å": "O 2.88, O 2.98, O 3.00, O 3.07, H 3.10", "guest_moves_Å": 0.0, "film's_largest_move_Å": 1.8}, {"top_eV": 0.57, "neighbours_at_the_top_Å": "H 2.71, O 2.84, H 2.93, H 3.01", "next_site_eV": 0.32, "neighbours_there_Å": "O 2.86, O 3.07, O 3.09, O 3.26", "guest_moves_Å": 4.3, "film's_largest_move_Å": 0.3, "lesser_sites_passed": 1}, {"top_eV": 0.4, "neighbours_at_the_top_Å": "O 2.86, O 3.06, O 3.13, O 3.23", "next_site_eV": 0.32, "neighbours_there_Å": "O 2.86, O 3.07, O 3.10, O 3.26", "guest_moves_Å": 0.0, "film's_largest_move_Å": 1.8}, {"top_eV": 0.51, "neighbours_at_the_top_Å": "O 2.89, H 2.92, O 2.92, H 3.00", "next_site_eV": 0.36, "neighbours_there_Å": "O 2.92, H 3.00, O 3.01, O 3.02, O 3.11", "guest_moves_Å": 5.9, "film's_largest_move_Å": 0.4, "lesser_sites_passed": 1}, {"top_eV": 0.44, "neighbours_at_the_top_Å": "O 2.85, H 2.91, H 2.92, O 2.98", "next_site_eV": 0.28, "neighbours_there_Å": "O 2.93, H 2.94, O 2.96, H 2.98, O 3.00, O 3.03, O 3.17", "guest_moves_Å": 2.3, "film's_largest_move_Å": 0.6}], "film's_bonds_changed_at_the_end": "none", "lasting_change_in_the_film_eV": 0.0}}, "cell 2": {"search": "172 pulls and 6 bands met 48 sites and 18 converged saddles, in 5,154 force calls, of which the last 3,612 gained little or nothing.", "barrier_eV": {"r²SCAN": 0.56, "r²SCAN+rVV10": 0.57, "PBEsol": 0.54, "HSE06": 0.55, "DD-PBE0": 0.57}, "r²SCAN": {"lowest_site": {"film's_bonds_changed": "none", "neighbours_Å": "O 2.94, O 2.94, O 2.95, H 2.98, O 3.00, H 3.08, O 3.10, O 3.34, O 3.38", "guest's_Bader_charge_e": 0.91, "cell's_moment_μB": 0, "film's_strain_energy_eV": 0.28, "atoms_within_3.6_Å_of_the_guest_xyz": "O -0.76 -0.67 -2.76; O 2.25 -0.64 1.79; O -2.00 -1.86 1.10; H -0.84 2.86 0.09; O 1.17 -2.70 0.58; H -2.58 1.26 -1.11; O 1.54 1.84 1.95; O 1.81 -0.60 -2.74; O 3.18 1.14 0.10; H -1.44 2.52 1.73; Si 2.81 0.89 1.66; C -0.82 3.19 1.13; O -2.65 -1.77 -1.43; Si 2.54 -2.16 1.26"}, "highest_top": {"distance_from_the_lowest_site_Å": 6.6, "film's_bonds_changed_since_then": "none", "neighbours_Å": "H 2.69, O 2.78, H 2.84, O 2.87", "guest's_Bader_charge_e": 0.92, "cell's_moment_μB": 0, "film's_strain_energy_eV": 0.41, "atoms_within_3.6_Å_of_the_guest_xyz": "H 1.90 -0.70 1.78; O -2.62 0.55 -0.76; H 2.82 -0.23 0.31; O -1.61 -1.69 -1.67; C 2.72 -0.97 1.11; Si -2.61 -0.45 -2.05; H -2.07 1.81 1.93; O 1.91 -2.74 -0.99; O -2.85 -1.82 1.03; H 2.51 2.18 1.24; O -0.67 -2.98 1.81"}, "hops": [{"top_eV": 0.51, "neighbours_at_the_top_Å": "H 2.68, O 2.75, H 2.82, H 2.89, O 2.91, O 3.38", "next_site_eV": 0.17, "neighbours_there_Å": "H 2.89, O 2.94, H 2.95, O 2.99, H 3.01, H 3.02, O 3.06, O 3.08, O 3.23, O 3.29, O 3.37", "guest_moves_Å": 3.7, "film's_largest_move_Å": 0.8}, {"top_eV": 0.56, "neighbours_at_the_top_Å": "H 2.69, O 2.78, H 2.84, O 2.87", "next_site_eV": 0.27, "neighbours_there_Å": "O 2.97, O 3.00, O 3.34, O 3.37, O 3.41", "guest_moves_Å": 7.9, "film's_largest_move_Å": 1.9, "lesser_sites_passed": 2}], "film's_bonds_changed_at_the_end": "none", "lasting_change_in_the_film_eV": 0.0}}, "cell 3": {"search": "174 pulls and 5 bands met 24 sites and 9 converged saddles, in 4,657 force calls, of which the last 3,732 gained little or nothing.", "barrier_eV": {"r²SCAN": 0.49, "r²SCAN+rVV10": 0.47, "PBEsol": 0.39, "HSE06": 0.5, "DD-PBE0": 0.47}, "r²SCAN": {"lowest_site": {"film's_bonds_changed": "none", "neighbours_Å": "O 2.94, O 3.05, O 3.18, O 3.20, O 3.21, O 3.25, O 3.28", "guest's_Bader_charge_e": 0.93, "cell's_moment_μB": 0, "film's_strain_energy_eV": 0.23, "atoms_within_3.6_Å_of_the_guest_xyz": "O -0.91 1.16 2.55; O 1.59 0.64 2.53; H 2.39 -1.91 0.81; O 0.96 1.93 -2.33; O -0.25 3.18 -0.30; O -2.96 0.52 1.13; H 1.08 -2.38 1.92; O 1.85 -0.48 -2.63; O 2.94 1.17 -0.83; Si 2.33 1.04 -2.34; C 2.13 -2.08 1.86"}, "highest_top": {"distance_from_the_lowest_site_Å": 9.9, "film's_bonds_changed_since_then": "none", "neighbours_Å": "O 2.67, O 2.77, O 2.82, H 2.83, H 2.84, O 2.99, O 3.00, O 3.18", "guest's_Bader_charge_e": 0.9, "cell's_moment_μB": 0, "film's_strain_energy_eV": 0.51, "atoms_within_3.6_Å_of_the_guest_xyz": "O -1.52 -1.07 1.91; O 0.09 -2.03 -1.89; O 1.29 0.16 -2.50; H 1.19 2.37 0.99; H 1.19 1.17 2.30; O 1.43 2.36 -1.14; O -1.87 1.47 1.82; C 0.91 2.19 2.02; O -1.15 2.50 -1.60; H 2.30 -2.30 -0.35; Si 2.33 1.28 -1.95; Si -2.66 0.09 2.06; O -0.10 -3.11 1.31; Si 0.75 -1.22 -3.15; O 3.36 0.61 -0.93"}, "hops": [{"top_eV": 0.24, "neighbours_at_the_top_Å": "O 2.93, O 3.45", "next_site_eV": 0.07, "neighbours_there_Å": "O 2.98, O 3.14, O 3.19, O 3.26, O 3.45", "guest_moves_Å": 5.6, "film's_largest_move_Å": 0.3, "lesser_sites_passed": 2}, {"top_eV": 0.34, "neighbours_at_the_top_Å": "H 2.52, O 2.75, O 2.81, H 2.82, O 2.88, O 2.94, O 3.31", "next_site_eV": 0.25, "neighbours_there_Å": "H 2.53, O 2.79, O 2.82, O 2.98, O 3.06, O 3.14, O 3.23, O 3.34, O 3.46", "guest_moves_Å": 5.6, "film's_largest_move_Å": 1.2, "lesser_sites_passed": 1}, {"top_eV": 0.46, "neighbours_at_the_top_Å": "O 2.68, O 2.68, O 2.80, O 2.85, H 2.94", "next_site_eV": 0.02, "neighbours_there_Å": "O 2.90, O 2.92, O 2.93, H 2.96, H 3.00, H 3.01, O 3.03, H 3.05, O 3.45", "guest_moves_Å": 3.2, "film's_largest_move_Å": 1.2}, {"top_eV": 0.19, "neighbours_at_the_top_Å": "H 2.66, O 2.85, O 2.89, O 2.90, O 2.93, H 3.04, H 3.10, O 3.35", "next_site_eV": 0.02, "neighbours_there_Å": "O 2.90, O 2.92, O 2.93, H 2.97, H 3.00, H 3.01, O 3.03, H 3.04, O 3.43", "guest_moves_Å": 0.0, "film's_largest_move_Å": 1.8}, {"top_eV": 0.49, "neighbours_at_the_top_Å": "O 2.67, O 2.77, O 2.82, H 2.83, H 2.84, O 2.99, O 3.00, O 3.18", "next_site_eV": 0.36, "neighbours_there_Å": "O 2.71, H 2.77, H 2.92, O 2.98, O 2.99, H 2.99, O 3.06, O 3.09, O 3.13, O 3.29", "guest_moves_Å": 5.8, "film's_largest_move_Å": 1.5, "lesser_sites_passed": 1}], "film's_bonds_changed_at_the_end": "none", "lasting_change_in_the_film_eV": 0.0}}}, "run_times": ["further relaxations at one charge, in r²SCAN at the searches' cutoff, in our DFT code, 3 runs (126 atoms): 48 to 59 s each on one H100.", "a stretch of the search for hops, in r²SCAN at the searches' cutoff, in our DFT code, 3 runs (126 atoms): 433 to 559 s each on one H100.", "single points in r²SCAN, with the search for lower states, in our DFT code, 8 runs (125 to 126 atoms): 184 to 324 s each on 8 vCPUs (AMD EPYC 9755).", "single points in r²SCAN, then r²SCAN+rVV10, then PBEsol, with the search for lower states, in our DFT code, 9 runs (126 atoms): 92 to 149 s each on 8 vCPUs (AMD EPYC 9755).", "single points in HSE06, then DD-PBE0, with the search for lower states, in our DFT code, 9 runs (126 atoms): 15 to 31 s each on one H100.", "relaxations of the film with the guest taken out, in r²SCAN at the searches' cutoff, in our DFT code, 3 runs (125 atoms): 169 to 233 s each on 4 vCPUs (AMD EPYC 9755)."]}